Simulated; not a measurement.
{"formula": "TbMnO3", "space_group": "Pnma", "property": "the optical frequencies, with the atoms that move in each", "method": {"name": "lattice dynamics at Γ, starting from the crystal as relaxed in PBE0", "program": "our DFT code", "run_in": "PBE0", "as_run": ["Our DFT code calculated the vibrations at Γ by perturbation theory in PBE0, for the relaxed crystal, in its magnetic order. The force constants come from a coarser k-mesh than usual, on which soft polar vibrations come out too soft."], "in_general": "The harmonic frequencies at the zone centre of the primitive cell are calculated in the ground state's own method and magnetic order, for a metal or an insulator. They leave out the longitudinal shift, anharmonicity and the rest of the zone, so they can't show that a crystal is stable. Against 15 or more crystals' measurements, r²SCAN's and HSE06's highest frequency was typically 2 or 3% off, more if soft. Our DFT code gives the force constants, or VASP the forces on displaced atoms, from which our own scripts take them. The scripts impose the crystal's symmetry and the acoustic sum rule, and find the modes.", "caveats": ["Our PAW files hold the 4f electrons of Tb in the core, as those of a trivalent ion, so its 4f moments and levels are left out unless a method treats that shell by name."]}, "notes": ["Our DFT code calculated the vibrations at Γ by perturbation theory in PBE0, for the relaxed crystal, in its magnetic order. The force constants come from a coarser k-mesh than usual, on which soft polar vibrations come out too soft."], "values": {"lowest_optical_vibration_at_Γ_in_cm⁻¹": 81, "highest_vibration_at_Γ_without_the_longitudinal_shift_in_cm⁻¹": 682}, "structure": {"cell": {"a": 5.883, "b": 7.331, "c": 5.282}, "sites": [["Tb", "4c", 0.0854, 0.25, 0.483], ["Mn", "4a", 0, 0, 0], ["O", "4c", 0.4646, 0.25, 0.6099], ["O", "8d", 0.1695, 0.5527, 0.7045]], "relaxed_in": "PBE0", "starting_structure": "a measured one from the Crystallography Open Database"}, "notes_on_the_results": {"notes": ["Optical vibrations at Γ in cm⁻¹, each with the element that has the largest share of its kinetic energy: 81 (81% Tb), 93 (75% Tb), 114 (97% Tb), 115 (71% Tb), 115 (98% Tb), 137 (97% Tb), 141 (95% Tb), 163 (94% Tb), 163 (37% Mn), 168 (99% Tb), 169 (55% Mn), 180 (39% Mn), 184 (77% Mn), 195 (75% Mn), 205 (56% Mn), 215 (59% Mn), 252 (48% O), 258 (62% Mn), 271 (56% Mn), 279 (98% O), 285 (45% Mn), 285 (96% O), 313 (56% O), 317 (99% O), 322 (99% O), 327 (93% O), 331 (90% O), 332 (65% O), 333 (98% O), 335 (99% O), 339 (54% O), 353 (97% O), 360 (50% O), 380 (71% O), 382 (98% O), 396 (88% O), 397 (100% O), 411 (74% Mn), 465 (100% O), 474 (100% O), 478 (87% O), 489 (100% O), 509 (100% O), 510 (97% O), 523 (100% O), 526 (64% O), 531 (98% O), 541 (74% O), 543 (100% O), 545 (68% O), 579 (72% O), 584 (87% O), 584 (76% O), 591 (89% O), 635 (100% O), 674 (98% O), 682 (100% O). In a polar crystal these are the transverse frequencies.", "Each element's frequency in cm⁻¹, if one of its atoms moved in every primitive cell, all in step, with the other atoms held, as a root mean square over sites and directions: Tb 149, Mn 321 and O 446. The root mean square of all the frequencies at Γ, with the three acoustic ones as zero, is 380 cm⁻¹."]}, "run_times": {"this_calculation": ["Our DFT code, PBE0 DFPT Γ-point phonons with their ground state (20 atoms, 24 k-points, spin-polarised): 57 min on 32 vCPUs (AMD EPYC)."]}}